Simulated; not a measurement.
{"formula": "SnS2", "space_group": "P6_3mc", "property": "phonon-limited carrier mobility", "of": {"carriers": "electrons"}, "method": {"name": "An attempt at the iterated Boltzmann equation with all phonons and electron–phonon matrix elements in PBEsol at the structure given, dipoles and quadrupoles included, on bands that our own script fitted to HSE06's, without spin–orbit coupling", "program": "ABINIT 10.8.3, and our DFT code for HSE06's bands", "known_error": "In our tests it found imaginary phonons in several crystals that exist at 300 K, among them halides of silver and thallium, and cubic perovskites."}, "notes": ["The remaining notes are on the crystal's structure and ground state.", "The gap in r²SCAN+rVV10 is typically 20 to 30% too narrow, by our tests."], "caution": "Some of these results are doubtful; see the notes after them.", "values": {"drift_mobility_300K_cm2_per_V_s": null}, "structure": {"cell": {"a": 3.661, "c": 11.942}, "sites": [["Sn", "2b", "1/3", "2/3", 0], ["S", "2a", 0, 0, 0.1227], ["S", "2b", "1/3", "2/3", 0.3774]], "relaxed_in": "r²SCAN+rVV10", "starting_structure": "a calculated one from the Materials Project"}, "ground_state": {"method": "r²SCAN+rVV10", "program": "our DFT code", "energy_above_hull_meV_per_atom": 0, "magnetic_order": "none"}, "notes_on_the_results": {"notes": ["No value is given, since the crystal's softest phonons come out imaginary or near zero between the wavevectors that were calculated, either because it is very soft or unstable, or because there are too few of those. PBEsol, which didn't relax this structure and has no long-range dispersion forces, may also be at fault for those phonons.", "The run's numbers follow all the same, and may be far off. Its mobility at 300 K came out at 83 cm²/(V s) as a mean over directions, with 93 in the basal plane and 65 along c. The imaginary phonons, which reach about 0.43i meV, are left out of the scattering. Real phonons near zero energy scatter too strongly, since nothing here stiffens them as the atoms' own motion would at 300 K.", "The electrons lie in three valleys at M.", "Averaged over the electrons at 300 K, their conductivity mass is 0.42 mₑ as a mean over directions and their density-of-states mass, for all the valleys together, 0.94 mₑ. The mobility and that conductivity mass imply that they lose their momentum every 20 fs.", "With PBEsol's gap widened by 1.00 eV to HSE06's, the electronic permittivity is 6.7 and the static one 13.6 as a mean over directions. The difference between their inverses, 0.076, and the polar phonons' energy set how strongly those of long wavelength scatter. The highest phonon has 43 meV. At shorter wavelengths the scattering keeps more of PBEsol's own screening.", "With a third as many wavevectors for the carriers, the mobility is 15% higher, so a finer mesh would probably lower it further.", "The phonon that bends the layers is hard to interpolate, and its speed wasn't corrected, so the scattering by it may be wrong."]}, "run_times": {"this_property": ["ABINIT, PBEsol search for band valleys with its ground state (6 atoms): 78 s on 32 vCPUs (AMD EPYC).", "ABINIT, PBEsol DFPT electron–phonon coupling with its ground state and iterative Boltzmann mobilities, completed despite a soft phonon (6 atoms, 50-point q-mesh, k-meshes up to 58×58×10 near the band edge): 20 min on 60 vCPUs (AMD EPYC)."]}}